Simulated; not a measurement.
{"formula": "CsNb(PO4)2", "space_group": "C2/m", "property": "Raman spectrum", "method": {"name": "harmonic modes at Γ, from force constants, Born charges and Raman tensors by perturbation theory in r²SCAN, with Placzek's formula for a powder's areas at 532 nm and 300 K, off resonance", "program": "The DFT code, with our own scripts for the modes, their symmetries and their areas", "known_error": "In our tests on 40 insulators, half of 110 measured Raman lines were met within 1.4%, and nine in ten within 7%; the line of largest area was the one that is measured strongest in 8 of 10 crystals (whose spectra we took from memory), and no efficiency was set against a measured one."}, "notes": ["Strongest means of largest area. Widths aren't calculated, and a narrow line may stand taller.", "Only a few kinds of bond are examined in naming a mode's motion, so it may also stretch others.", "Wavevectors q are in the reciprocal axes of the conventional cell.", "The remaining notes are on the crystal's structure and ground state.", "In a wide-gap oxide of Ti, V, Nb, Ta, Mo or W, the gap in r²SCAN is typically 0 to 15% below the measured edge of absorption, by our tests."], "caution": "Some of these results are doubtful; see the notes after them.", "values": {"lines_allowed_by_symmetry": 15, "strongest_line_cm-1": 1281, "strongest_line_percent_of_area": 27, "strongest_line_efficiency_1e-9_per_cm_per_sr": 190, "total_efficiency_1e-9_per_cm_per_sr": 700, "lines": [{"frequency_cm-1": 36, "symmetry": "Bg", "area_percent_of_strongest": null, "kinetic_energy_and_motion": "O 100%; turns PO₄ groups"}, {"frequency_cm-1": 109, "symmetry": "Bg", "area_percent_of_strongest": 5, "kinetic_energy_and_motion": "O 89%; turns PO₄ groups"}, {"frequency_cm-1": 128, "symmetry": "Ag", "area_percent_of_strongest": 13, "kinetic_energy_and_motion": "O 89%; turns PO₄ groups"}, {"frequency_cm-1": 220, "symmetry": "Ag", "area_percent_of_strongest": 6, "kinetic_energy_and_motion": "O 79%, P 21%; shifts PO₄ groups"}, {"frequency_cm-1": 225, "symmetry": "Bg", "area_percent_of_strongest": 6, "kinetic_energy_and_motion": "O 90%"}, {"frequency_cm-1": 322, "symmetry": "Ag", "area_percent_of_strongest": 84, "kinetic_energy_and_motion": "O 71%, P 29%; shifts PO₄ groups"}, {"frequency_cm-1": 416, "symmetry": "Ag", "area_percent_of_strongest": 8, "kinetic_energy_and_motion": "O 98%; bends PO₄ groups"}, {"frequency_cm-1": 438, "symmetry": "Bg", "area_percent_of_strongest": 19, "kinetic_energy_and_motion": "O 100%; bends PO₄ groups"}, {"frequency_cm-1": 533, "symmetry": "Ag", "area_percent_of_strongest": 8, "kinetic_energy_and_motion": "O 74%, P 26%; bends PO₄ groups"}, {"frequency_cm-1": 585, "symmetry": "Bg", "area_percent_of_strongest": 1, "kinetic_energy_and_motion": "O 52%, P 48%; bends PO₄ groups"}, {"frequency_cm-1": 617, "symmetry": "Ag", "area_percent_of_strongest": 6, "kinetic_energy_and_motion": "O 60%, P 40%; bends PO₄ groups"}, {"frequency_cm-1": 903, "symmetry": "Ag", "area_percent_of_strongest": 28, "kinetic_energy_and_motion": "O 73%, P 27%; stretches P–O antisymmetrically"}, {"frequency_cm-1": 903, "symmetry": "Bg", "area_percent_of_strongest": 45, "kinetic_energy_and_motion": "O 70%, P 30%; stretches P–O antisymmetrically"}, {"frequency_cm-1": 1079, "symmetry": "Ag", "area_percent_of_strongest": 36, "kinetic_energy_and_motion": "O 100%; stretches P–O symmetrically"}, {"frequency_cm-1": 1281, "symmetry": "Ag", "area_percent_of_strongest": 100, "kinetic_energy_and_motion": "O 57%, P 43%; stretches P–O antisymmetrically"}], "optical_modes_by_where_symmetry_allows_them": {"Raman": "9Ag + 6Bg", "infrared": "7Au + 11Bu"}, "mean_electronic_permittivity": 2.98}, "structure": {"cell": {"a": 8.737, "b": 5.26, "c": 8.863, "beta": 93.48}, "sites": [["Cs", "2a", 0, 0, 0], ["Nb", "2c", 0, 0, 0.5], ["P", "4i", 0.3569, 0, 0.6924], ["O", "4i", 0.2114, 0, 0.5811], ["O", "4i", 0.322, 0, 0.8535], ["O", "8j", 0.0482, 0.264, 0.3517]], "relaxed_in": "r²SCAN", "starting_structure": "a measured one from the Crystallography Open Database"}, "ground_state": {"method": "r²SCAN", "program": "dft", "energy_above_hull_meV_per_atom": 0, "magnetic_order": "none"}, "notes_on_the_results": {"notes": ["Its lines under 50 cm⁻¹ aren't counted among the strongest, in the shares or in the efficiencies. They lie close to the laser's own line, and their areas go nearly as the inverse square of an unsure frequency. As calculated, and in percent of the strongest line above 50 cm⁻¹, the area is 77 at 36 cm⁻¹.", "The line at 322 cm⁻¹ is 84% as strong as the strongest, so a small error could make them change places.", "In the vibration at 1281 cm⁻¹, with the largest move of an atom taken as 0.1 Å, the first-order changes of length include −0.06 to +0.17 Å for P–O (1.48 to 1.56 Å long, and changing most at 1.48), +0.03 Å for Nb–O (1.94 to 1.97 Å long) and −0.06 to 0.00 Å for Cs–O (3.17 to 3.42 Å long, and changing most at 3.17).", "For the three strongest lines above 50 cm⁻¹, the sites with at least 15% of the kinetic energy are: O2 (47%) and P (43%) in the Ag line at 1281 cm⁻¹; O3 (53%) and P (29%) in the Ag line at 322 cm⁻¹; O3 (70%) and P (30%) in the Bg line at 903 cm⁻¹. An element's sites are numbered in the structure's order.", "Its harmonic spectrum, by frozen waves, leaves it unsettled whether any mode is imaginary. The lowest came out at 16i cm⁻¹ at q = (2/3, 0, −1/3)."]}, "run_times": {"this_property": ["r²SCAN DFPT Γ-point phonons, permittivity and Born charges with their ground state (12 atoms, 50 k-points, further k-points of its own for the field's response): 22 s on 16 vCPUs (AMD EPYC).", "r²SCAN DFPT Raman tensors and χ⁽²⁾ with their ground state (12 atoms, 18 k-points, 48-point k-mesh for the density and further k-points of its own for the field's response): 82 s on 16 vCPUs (Intel Xeon).", "Together these used 28 vCPU-minutes."]}}